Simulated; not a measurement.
{"material": "amorphous SiO₂/largely crystalline HfO₂ with an oxide layer of 75% Dy and 25% Sr", "family": "dipole layers between amorphous silica and largely crystalline hafnia", "design": {"dopant": "Dy", "codopant": "Sr", "share": 25}, "added_cations_1e14_per_cm2": {"Dy": 5.44, "Sr": 1.81}, "method": "Learned potentials made this structure. NEP89 quenched the two films, and PET-MAD relaxed them, and then, with every mass set to 25 u, melted the middle of the stack at 5000 K, held it at 3200 K for 4.5 ps, cooled it to 1400 K in 9 ps and then to 100 K, and relaxed it. r²SCAN in our DFT code at 500 eV (PAW, Γ point, dipole correction) then relaxed it for up to 12 steps, towards 0.12 eV/Å. Atoms tagged 0 stayed where the potentials put them, and those tagged 2 moved as one body. The undoped stacks' and crystalline oxides' values were calculated beforehand in our DFT code, with the same PAW files. A threshold shift is the vacuum step of a blank, which is the same stack with a layer of HfO₂, less this stack's. The learned potential is poor for open 4f shells, so it melted Y in place of Dy, and only the DFT relaxation tells the two apart. There Dy is trivalent, with its 4f electrons held in the core, so their levels are left out of the gap.", "check_against_measurements": "This method missed its check: for six elements, differences between mean shifts were 0.32 V off, where 0.25 was allowed and predicting no change gives 0.44. That supports a large change's direction, and not its size. The other quantities are unchecked. Measured with Dy alone, in other stacks: about −0.25 V from a 1 nm cap, of which an unknown share reached the interface (Van Elshocht et al., Journal of Vacuum Science and Technology B 27, 209, 2009). Measured with Sr alone, in other stacks: the most negative of five caps of unknown dose (Kirsch et al., Applied Physics Letters, 2008), whose shifts were 0.25 to 0.6 V in size (Sivasubramani et al., VLSI Symposium 2007).", "limits": "There is no silicon channel, gate metal or fixed charge, and the layer was put at the interface by hand. The potentials have no explicit long-range electrostatics. PET-MAD's energies favour large dipoles more than r²SCAN's do, so it probably exaggerates differences between layers. The slab's free faces can set its gap. The melt's height is fixed by an assumed volume for each oxide, which the added thickness mostly repeats.", "note": "This is one small glass. Its step scatters from glass to glass by 0.6 to 1.2 V, depending on the layer, so only the mean of many is a prediction. A state's shares are as our DFT code divides it among the atoms, and another division would give other shares.", "caution": "Some of these results are doubtful; see the notes after them.", "zero_of_the_shifts": "The blank only adds HfO₂ to HfO₂, which should shift nothing, yet its vacuum step lies 0.26 ± 0.05 V from that of the stack with no layer, for an unknown cause. So the zero of these shifts is unsure by about that much, and those from the blank were mostly more negative than the measured ones.", "threshold_shift_of_all_cells_V": {"mean": -0.654, "standard_error": 0.077, "cells": 128, "mean_from_the_stack_with_no_layer": -0.39}, "r2SCAN": {"vacuum_step_hafnia_less_silica_eV": -0.393, "slab_gap_eV": 4.374, "highest_filled_state_shares": {"Si": 0.0, "O": 0.93, "Hf": 0.01, "Dy": 0.03, "Sr": 0.02}, "lowest_empty_state_shares": {"Si": 0.17, "O": 0.69, "Hf": 0.04, "Dy": 0.07, "Sr": 0.04}, "threshold_shift_V": -1.69, "largest_force_left_eV_per_angstrom": 0.08, "dopants": {"Dy": {"effective_coordination_number": 5.28, "oxygen_bond_angstrom": 2.263, "share_of_its_oxygens_on_Si": 0.5, "share_of_its_oxygens_on_Hf": 0.5}, "Sr": {"effective_coordination_number": 4.59, "oxygen_bond_angstrom": 2.507, "share_of_its_oxygens_on_Si": 0.6, "share_of_its_oxygens_on_Hf": 0.3}}, "Si_O_Si_bridges": 41, "oxygens_on_one_Si": 14, "O_O_bonds": 0}, "structure_from_the_learned_potentials": {"cell_angstrom": [10.5, 10.5, 29.0], "elements": "Si Si Si O O Si O Si O O O O O Si O Si O Si O O O Si O O Si O O O O O Si Si Si O Si Si O Si O O O O Si O Si O O O O O Si Si O O O Si Si O O O Si O O Si O O O O O O O O Hf O O O Hf O O O O O O O O O O O Hf Hf O O O O Hf O Hf Hf Hf Hf Hf O O O O Hf O Hf O Hf Hf O O O O Hf O O Hf O Hf Hf Hf O O Hf Hf O Hf Hf O O O O Hf O O O O O O O O O O Dy O Dy O O O O O O O Dy Dy Sr O Dy Sr Dy O", "tags": "1000001001111010101000100000111111001100000110100011111111101111011010001222122122122221111112211121212112121222112111222112211122122121112212211111111111111111111", "positions_angstrom": [[2.546, 4.939, 15.634], [4.351, 6.326, 8.745], [2.448, 8.462, 7.896], [2.838, 4.144, 6.056], [7.627, 9.33, 5.198], [5.653, 1.527, 7.646], [5.136, 0.757, 8.95], [7.677, 0.293, 5.893], [6.146, 0.677, 6.326], [8.793, 6.262, 12.354], [7.397, 8.26, 11.889], [4.302, 6.228, 10.398], [4.009, 9.487, 13.134], [7.079, 5.138, 5.999], [10.239, 1.602, 12.108], [1.261, 4.443, 6.306], [2.109, 3.518, 14.944], [0.442, 7.311, 6.247], [4.914, 8.941, 10.346], [1.574, 8.473, 6.513], [0.241, 3.421, 5.505], [9.214, 2.897, 5.821], [9.184, 4.128, 13.951], [8.537, 1.519, 5.162], [8.112, 7.9, 5.829], [5.745, 7.101, 8.587], [7.882, 7.853, 7.45], [10.353, 6.924, 7.698], [0.338, 5.803, 9.967], [8.963, 2.344, 15.68], [0.169, 7.256, 9.273], [9.75, 2.408, 10.821], [8.427, 7.308, 11.136], [2.501, 4.489, 10.239], [7.291, 6.694, 8.439], [4.309, 4.074, 6.735], [2.794, 1.423, 13.147], [6.336, 1.092, 13.838], [3.362, 9.729, 8.244], [4.557, 2.524, 7.047], [8.149, 4.062, 5.437], [8.451, 0.153, 7.311], [8.473, 1.536, 8.179], [9.706, 8.042, 10.373], [4.2, 10.141, 9.617], [7.405, 5.312, 7.59], [1.448, 8.268, 9.209], [3.285, 7.091, 7.811], [7.002, 2.208, 8.249], [9.685, 7.836, 5.394], [3.857, 0.454, 12.416], [9.504, 4.805, 12.523], [7.865, 6.43, 9.901], [0.604, 5.094, 12.664], [6.954, 10.134, 14.134], [8.004, 3.377, 14.859], [1.404, 6.424, 13.252], [8.97, 1.441, 9.742], [0.491, 3.0, 9.973], [4.376, 4.826, 8.169], [3.414, 5.198, 11.353], [2.301, 5.027, 17.201], [0.651, 7.806, 13.185], [1.069, 4.408, 9.516], [0.984, 4.418, 7.926], [3.296, 0.316, 10.848], [4.24, 4.234, 12.272], [9.368, 2.627, 7.419], [5.286, 1.358, 15.052], [7.318, 6.586, 5.264], [1.026, 5.926, 5.668], [5.529, 4.662, 5.809], [0.916, 9.771, 19.583], [3.69, 6.362, 22.015], [6.177, 1.116, 23.774], [3.69, 9.862, 22.017], [6.405, 2.775, 19.642], [6.22, 6.362, 21.818], [0.973, 6.358, 21.839], [4.96, 4.536, 20.178], [6.176, 4.614, 23.772], [3.378, 1.108, 23.835], [7.65, 1.13, 19.765], [8.617, 8.11, 23.838], [0.932, 4.609, 23.795], [6.177, 8.119, 23.768], [8.947, 2.855, 22.023], [7.627, 3.02, 18.033], [6.654, 9.886, 19.616], [3.87, 8.197, 18.367], [4.932, 7.992, 20.105], [7.481, 4.649, 19.998], [4.771, 6.148, 18.168], [6.219, 9.869, 21.814], [2.229, 6.359, 23.418], [7.915, 9.838, 17.936], [0.789, 6.394, 19.647], [5.785, 6.206, 16.007], [10.064, 1.107, 22.318], [8.785, 4.601, 18.488], [7.47, 9.86, 23.402], [1.979, 7.68, 18.679], [0.974, 9.86, 21.837], [2.525, 2.443, 18.726], [2.14, 4.782, 19.838], [2.229, 2.858, 23.418], [4.136, 7.792, 16.384], [10.062, 4.607, 22.32], [7.466, 7.954, 19.574], [7.47, 6.36, 23.405], [2.229, 9.859, 23.419], [8.946, 9.858, 22.021], [10.383, 8.139, 20.241], [3.32, 0.082, 16.606], [6.222, 2.858, 21.815], [0.913, 3.003, 19.722], [5.095, 1.071, 20.098], [6.824, 8.019, 16.233], [7.47, 2.856, 23.404], [3.377, 8.109, 23.834], [4.808, 4.612, 22.299], [3.642, 4.341, 18.583], [6.273, 6.3, 19.661], [0.974, 2.854, 21.836], [3.692, 2.861, 22.019], [8.433, 7.912, 17.555], [3.866, 0.965, 18.285], [10.24, 3.15, 18.138], [4.807, 8.113, 22.296], [4.81, 1.112, 22.298], [1.835, 6.167, 14.813], [0.933, 8.111, 23.795], [8.616, 4.606, 23.836], [9.869, 6.387, 18.208], [10.063, 8.11, 22.32], [5.281, 9.812, 18.076], [0.085, 1.119, 20.092], [0.135, 10.036, 17.831], [0.934, 1.111, 23.795], [8.62, 1.106, 23.837], [7.325, 6.029, 17.73], [8.947, 6.359, 22.026], [3.376, 4.611, 23.833], [2.867, 10.0, 19.278], [4.947, 2.811, 18.12], [9.031, 1.24, 17.84], [4.191, 4.934, 15.409], [5.093, 9.634, 15.698], [9.397, 7.998, 15.823], [7.03, 4.539, 15.43], [9.024, 3.799, 11.347], [5.948, 7.046, 14.11], [5.347, 1.181, 12.496], [2.778, 6.41, 12.309], [7.224, 2.443, 13.729], [4.104, 3.018, 14.047], [5.101, 7.824, 12.146], [0.868, 9.904, 12.099], [0.476, 0.079, 14.38], [0.398, 2.078, 14.237], [1.178, 8.886, 15.833], [7.952, 8.148, 14.247], [10.127, 4.643, 20.19]]}, "structure_after_r2SCAN": {"cell_angstrom": [10.5, 10.5, 29.0], "elements": "Si Si Si O O Si O Si O O O O O Si O Si O Si O O O Si O O Si O O O O O Si Si Si O Si Si O Si O O O O Si O Si O O O O O Si Si O O O Si Si O O O Si O O Si O O O O O O O O Hf O O O Hf O O O O O O O O O O O Hf Hf O O O O Hf O Hf Hf Hf Hf Hf O O O O Hf O Hf O Hf Hf O O O O Hf O O Hf O Hf Hf Hf O O Hf Hf O Hf Hf O O O O Hf O O O O O O O O O O Dy O Dy O O O O O O O Dy Dy Sr O Dy Sr Dy O", "tags": "1000001001111010101000100000111111001100000110100011111111101111011010001222122122122221111112211121212112121222112111222112211122122121112212211111111111111111111", "positions_angstrom": [[2.294, 4.824, 15.449], [4.351, 6.326, 8.745], [2.448, 8.462, 7.896], [2.838, 4.144, 6.056], [7.627, 9.33, 5.198], [5.653, 1.527, 7.646], [5.107, 0.788, 8.956], [7.677, 0.293, 5.893], [6.146, 0.677, 6.326], [8.692, 6.247, 12.332], [7.314, 8.23, 11.77], [4.274, 6.172, 10.386], [3.894, 9.363, 13.064], [7.079, 5.138, 5.999], [10.142, 1.644, 12.09], [1.261, 4.443, 6.306], [1.912, 3.403, 14.743], [0.442, 7.311, 6.247], [4.916, 8.939, 10.285], [1.574, 8.473, 6.513], [0.241, 3.421, 5.505], [9.214, 2.897, 5.821], [8.99, 4.072, 13.88], [8.537, 1.519, 5.162], [8.112, 7.9, 5.829], [5.745, 7.101, 8.587], [7.882, 7.853, 7.45], [10.353, 6.924, 7.698], [0.392, 5.821, 9.967], [8.737, 2.175, 15.501], [0.173, 7.258, 9.268], [9.654, 2.43, 10.802], [8.388, 7.286, 11.089], [2.506, 4.374, 10.194], [7.291, 6.694, 8.439], [4.309, 4.074, 6.735], [2.678, 1.293, 13.085], [6.227, 0.941, 13.65], [3.362, 9.729, 8.244], [4.557, 2.524, 7.047], [8.149, 4.062, 5.437], [8.451, 0.153, 7.311], [8.473, 1.536, 8.179], [9.666, 8.033, 10.332], [4.183, 10.146, 9.599], [7.405, 5.312, 7.59], [1.441, 8.28, 9.203], [3.285, 7.091, 7.811], [7.002, 2.208, 8.249], [9.685, 7.836, 5.394], [3.725, 0.332, 12.347], [9.353, 4.758, 12.472], [7.888, 6.363, 9.868], [0.454, 5.012, 12.55], [6.784, 9.962, 13.963], [7.792, 3.197, 14.654], [1.291, 6.333, 13.085], [8.952, 1.401, 9.73], [0.393, 3.031, 9.968], [4.376, 4.826, 8.169], [3.418, 5.069, 11.315], [1.985, 4.881, 17.004], [0.618, 7.746, 12.95], [1.057, 4.396, 9.514], [0.984, 4.418, 7.926], [3.172, 0.217, 10.78], [4.269, 4.097, 12.196], [9.368, 2.627, 7.419], [5.214, 1.246, 14.885], [7.318, 6.586, 5.264], [1.026, 5.926, 5.668], [5.529, 4.662, 5.809], [0.642, 9.485, 19.289], [3.354, 6.098, 21.707], [5.841, 0.851, 23.466], [3.354, 9.597, 21.709], [6.102, 2.532, 19.352], [5.883, 6.098, 21.51], [0.636, 6.094, 21.531], [4.658, 4.286, 19.88], [5.84, 4.349, 23.464], [3.041, 0.844, 23.527], [7.344, 0.888, 19.524], [8.281, 7.845, 23.53], [0.595, 4.344, 23.487], [5.841, 7.854, 23.46], [8.61, 2.591, 21.715], [7.349, 2.75, 17.773], [6.349, 9.644, 19.345], [3.591, 7.976, 18.089], [4.63, 7.753, 19.814], [7.183, 4.4, 19.709], [4.502, 5.924, 17.889], [5.883, 9.604, 21.506], [1.892, 6.095, 23.11], [7.667, 9.592, 17.735], [0.507, 6.125, 19.352], [5.571, 6.022, 15.803], [9.728, 0.842, 22.01], [8.498, 4.338, 18.201], [7.134, 9.596, 23.094], [1.701, 7.454, 18.443], [0.637, 9.596, 21.529], [2.24, 2.216, 18.417], [1.853, 4.512, 19.588], [1.892, 2.593, 23.11], [3.899, 7.613, 16.114], [9.725, 4.342, 22.012], [7.158, 7.696, 19.314], [7.133, 6.095, 23.097], [1.892, 9.595, 23.111], [8.61, 9.593, 21.713], [10.057, 7.868, 19.918], [3.089, -0.047, 16.249], [5.885, 2.594, 21.507], [0.63, 2.749, 19.43], [4.787, 0.825, 19.788], [6.604, 7.842, 16.038], [7.133, 2.592, 23.096], [3.041, 7.845, 23.526], [4.472, 4.347, 21.991], [3.348, 4.108, 18.314], [5.986, 6.049, 19.382], [0.638, 2.589, 21.528], [3.356, 2.596, 21.711], [8.204, 7.68, 17.346], [3.588, 0.758, 17.97], [9.985, 2.921, 17.842], [4.471, 7.849, 21.988], [4.473, 0.847, 21.99], [1.611, 6.083, 14.668], [0.597, 7.846, 23.487], [8.279, 4.342, 23.528], [9.594, 6.104, 17.926], [9.726, 7.845, 22.012], [4.998, 9.591, 17.779], [-0.232, 0.856, 19.754], [-0.128, 9.78, 17.55], [0.597, 0.846, 23.487], [8.283, 0.841, 23.529], [7.06, 5.786, 17.445], [8.611, 6.094, 21.718], [3.04, 4.346, 23.525], [2.581, 9.77, 18.925], [4.664, 2.597, 17.81], [8.774, 0.98, 17.675], [3.936, 4.81, 15.257], [4.877, 9.46, 15.44], [9.211, 7.769, 15.642], [6.698, 4.263, 15.18], [8.858, 3.797, 11.265], [5.822, 6.856, 13.908], [5.22, 1.023, 12.333], [2.717, 6.238, 12.251], [7.17, 2.239, 13.453], [3.981, 2.896, 13.973], [5.02, 7.75, 12.043], [0.709, 9.91, 11.953], [0.219, -0.07, 14.202], [0.186, 1.949, 14.223], [0.988, 8.714, 15.569], [7.778, 8.003, 14.098], [9.824, 4.378, 19.891]]}, "notes_on_the_results": {"known_limit": "Where our DFT code holds a lanthanide's 4f shell in the core, it uses pslibrary's PAW files with an added f projector. That projector was set by agreement with VASP, so a repeat in VASP isn't wholly independent. "}, "run_times": ["melt and quench of 2 cells with the learned potential PET-MAD, 64 runs (163 atoms): 3,008 to 5,317 s each on 4 vCPUs (AMD EPYC, Intel Xeon).", "r²SCAN relaxation in our DFT code, 128 runs (163 atoms): 132 to 800 s each on 16 vCPUs (AMD EPYC, Intel Xeon).", "HSE06 single point in our DFT code, 4 runs (163 atoms): 485 to 1,202 s each on 16 vCPUs (AMD EPYC, Intel Xeon)."]}